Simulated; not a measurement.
{"formula": "NaScGe2O6", "space_group": "C2/c", "property": "elastic stiffness", "method": {"name": "r²SCAN, from the stresses under strains of about 1% with the atoms relaxed, at 0 K", "program": "dft", "known_error": "In our tests of r²SCAN on semiconductors and insulators without moments, the bulk modulus was typically 6% from the measured one (167 crystals), and the shear modulus 4%, mostly too high (57)."}, "notes": ["The constants are the independent ones, in Voigt's notation, with x along a and y in the plane of a and b.", "The first three moduli are a polycrystal's, as Hill's means of Reuss's and Voigt's bounds, and they give the sound speeds and the Debye temperature. The hydrostatic bulk modulus is a single crystal's, in the limit of zero pressure. The minimum conductivity is Cahill's estimate of what vibrations alone would carry in the same solid fully disordered, at high temperature, and isn't the crystal's.", "An elastically stable crystal can still have unstable vibrations.", "The remaining notes are on the crystal's structure and ground state.", "The gap in r²SCAN is typically 20 to 30% too narrow, by our tests."], "values": {"bulk_modulus_GPa": 82.0, "shear_modulus_GPa": 48.5, "young_modulus_GPa": 122, "poisson_ratio": 0.25, "elastically_stable": true, "elastic_constants_GPa": {"C11": 152, "C12": 60.4, "C13": 41.9, "C22": 133, "C23": 47.8, "C33": 201, "C44": 49.3, "C55": 31.2, "C66": 66.9, "C15": 19.6, "C25": 15.6, "C35": 15.8, "C46": 4.1}, "density_g_per_cm3": 4.13, "hydrostatic_bulk_modulus_GPa": 76.8, "bulk_modulus_bounds_GPa": [76.8, 87.3], "shear_modulus_bounds_GPa": [45.2, 51.8], "universal_anisotropy_index": 0.86, "bulk_over_shear_modulus": 1.69, "young_moduli_along_x_y_z_GPa": [118, 102, 178], "linear_compressibilities_along_x_y_z_per_TPa": [4.55, 5.08, 3.38], "longitudinal_sound_speed_km_per_s": 5.96, "transverse_sound_speed_km_per_s": 3.43, "mean_sound_speed_km_per_s": 3.8, "debye_temperature_K": 489, "minimum_lattice_thermal_conductivity_W_per_m_K": 1.3}, "measured": ["Measured: bulk modulus 79 GPa (single crystal, single-crystal X-ray diffraction in a diamond-anvil cell)."], "structure": {"cell": {"a": 10.213, "b": 9.132, "c": 5.583, "beta": 107.47}, "sites": [["Na", "4e", 0, 0.1977, 0.25], ["Sc", "4e", 0, 0.599, 0.25], ["Ge", "8f", 0.2107, 0.0917, 0.7586], ["O", "8f", 0.1104, 0.4185, 0.1379], ["O", "8f", 0.1397, 0.0088, 0.9773], ["O", "8f", 0.1408, 0.2635, 0.6882]], "relaxed_in": "r²SCAN", "starting_structure": "a measured one from the Crystallography Open Database"}, "ground_state": {"method": "r²SCAN", "program": "dft", "energy_above_hull_meV_per_atom": 0, "magnetic_order": "none"}, "run_times": {"this_property": ["r²SCAN relaxation in a fixed cell for the elastic constants, 8 runs (20 atoms, 90 k-points): from 52 s (6 steps) to 2.6 min (5 steps) on 4 vCPUs, summing to 11 min.", "r²SCAN relaxation in a fixed cell for the elastic constants (20 atoms, 90 k-points, 3 steps): 12 s on 16 vCPUs (Intel Xeon).", "Together these used 46 vCPU-minutes."]}}